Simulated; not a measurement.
{"formula": "Sr2GaTaO6", "space_group": "I4/m", "property": "point defect", "of": {"defect": "Sr vacancy"}, "method": {"name": "r²SCAN supercell at one k-point, searched from several starting structures in PBEsol, corrected for its size, and set against HSE06's band edges", "program": "VASP 6.6.1, with our DFT code for the band edges and the permittivity, and pydefect 0.10.1 for the correction", "known_error": "This sort of defect wasn't checked systematically, but donors' levels deeper than 0.1 eV were 0.4 eV from measured ones on average, and anion vacancies' 0.6 eV, and localised holes were up to 0.8 eV too deep; formation energies were 0.5 eV off for Schottky and Frenkel pairs, nearly all in halides, and a like calculation of neutral oxygen vacancies was 0.8 eV off."}, "notes": ["Charges from +2 to −2 were calculated, in a supercell of 60 atoms whose images lie 9.6 Å apart. There, at one mean-value k-point, away from Γ, VASP relaxed 39 defect structures with PBEsol, and then, with r²SCAN, the best at each charge that the defect held. A relaxation stops, often at its first step in the second functional, once it is predicted to gain under 4 meV more in the first or 8 meV in the second, and that gain is counted. One that runs out of steps may have up to 50 meV left. The size correction (after Kumagai and Oba) uses a static permittivity of 25 to 27 by axis.", "Only the nearest neighbours are listed, so longer bonds may be left out. In such a compound of Ta, HSE06's gap may be too wide as well as too narrow, and the levels' depths err with it. The edges' error also passes into the formation energies of charged states, and of those with a shallow or localised carrier.", "The remaining notes are on the crystal's structure and ground state.", "In a wide-gap oxide of Ti, V, Nb, Ta, Mo or W, the gap in r²SCAN is typically 0 to 15% below the measured edge of absorption, by our tests.", "With spin–orbit coupling a gap in r²SCAN is usually too narrow, so it needn't be nearer the real one than the gap without."], "caution": "Some of these results are doubtful; see the notes after them.", "structure": {"cell": {"a": 5.561, "c": 7.927}, "sites": [["Sr", "4d", 0, 0.5, 0.25], ["Ga", "2a", 0, 0, 0], ["Ta", "2b", 0, 0, 0.5], ["O", "4e", 0, 0, 0.2503], ["O", "8h", 0.2222, 0.2777, 0]], "relaxed_in": "r²SCAN", "starting_structure": "a measured one from the Crystallography Open Database"}, "values": {"host_band_gap_eV": 5.66, "stable_charges": [2, -1, -2], "further_charges_may_be_stable": true, "transition_levels": [{"charges": "+2/-1", "above_valence_band_eV": 0.45, "below_conduction_band_eV": 5.21}, {"charges": "-1/-2", "above_valence_band_eV": 0.8, "below_conduction_band_eV": 4.86, "kind": "hole localised at the defect"}], "formation_energy_with_fermi_level_at_valence_band_top_eV": {"+2": 3.36, "0": 4.43, "-1": 4.72, "-2": 5.52}, "formation_energy_with_fermi_level_in_mid_gap_eV": -0.14, "growth_for_these_energies": {"favours_the_defect": "most", "chemical_potentials_from_elements_at_0_K_eV": {"Sr": -5.83}, "in_equilibrium_with": ["O₂ gas at 1000 K and 1 bar", "solid SrGaTaO₅ from Alexandria"]}, "opposite_growth": {"chemical_potentials_from_elements_at_0_K_eV": {"Sr": -2.13}, "in_equilibrium_with": ["solid SrGa₄ from the Materials Project", "solid Sr₄Ta₂O₉ from Alexandria", "solid Sr₄GaTaO₈ (structure by analogy)"], "adds_to_formation_energy_eV": 3.7}, "unpaired_electrons": {"+2": 0, "-1": 1, "-2": 0}, "capture_of_a_carrier": {"charge_before": -1, "captures": "electron", "zero_phonon_line_eV": 4.86, "relaxation_energy_eV": 1.29, "mean_phonon_energy_meV": 52, "huang_rhys_factor": 24.6, "classical_barrier_to_nonradiative_capture_eV": 2.47, "emission_peak_if_radiative_eV": 3.57, "emission_width_at_300_K_eV": 0.7}}, "ground_state": {"method": "r²SCAN", "program": "our DFT code", "energy_above_hull_meV_per_atom": 0, "magnetic_order": "none"}, "notes_on_the_results": {"notes": ["Aligned by the mean electrostatic potential, HSE06's valence-band top lies 0.76 eV below r²SCAN's, and its conduction-band bottom 0.32 eV above r²SCAN's, whose gap is 4.59 eV with the supercell's settings. These values leave out spin–orbit coupling, which narrows the ground state's gap by 0.11 eV. Unless it is said below, a deep level stays put while those edges move, so its depth changes by that edge's shift.", "The level (+2/−1) is where those two charges cross, but the charge +1 may be stable between them, since its electron might trap itself in so polar a crystal, and no distortion that would trap it was calculated. Whatever that state's energy, the charges +2 and 0 cross 0.54 eV above the valence-band top and 5.13 eV below the conduction-band bottom. At the level (−1/−2) the hole is localised on a single O (one with 1 Ga, 3 Sr and 1 Ta neighbours). Its energy is taken from the orbital that it empties, in the distorted cell with that orbital filled, since r²SCAN would spread it out, and moves with the valence-band top from r²SCAN to HSE06.", "At a charge of −2, its 12 nearest O (at first 2.64 to 2.95 Å away) move about 0.1 Å outwards. At a charge of +2, one O atom nearby moves 2.2 Å, and then has 2 O at 1.47 Å. At a charge of −1 the defect has the localised hole. 71% of its orbital is on one O. The O's bond to Ta, of 1.94 Å, lengthens by 0.19 Å, its bond to Ga, of 1.95 Å, lengthens by 0.04 Å, and its 3 bonds to Sr, of 2.62 to 2.90 Å, change by between −0.08 and +0.19 Å. The O moves 0.18 Å relative to those neighbours.", "At a charge of 0 it or the atoms near it can rearrange, but the best such structure that was found misses being stable by 0.17 eV where it comes nearest: one O atom nearby moves 1.6 Å, and then has 1 O at 1.51 Å.", "At a charge of −1 the defect can capture an electron from the conduction-band bottom, which frees 4.86 eV. The atoms then move, by 3.1 amu^½ Å in mass-weighted distance, and give 1.29 eV to phonons, so the emission peaks at 3.57 eV. Of that relaxation, 0.52 eV is the correction for the cell's size, mostly for the ions' polarisation beyond it. The motion and its forces are only those within the cell. By the forces that set off that motion, the phonons' mean energy is 52 meV, and so the Huang–Rhys factor is 25. That makes the band 0.61 eV wide at half its height in the cold, and 0.70 eV at 300 K. The two states' parabolas cross 2.5 eV up, which is the classical barrier to capture without light. Any error in HSE06's gap passes into these energies. Stiff modes rule the phonons' mean energy, so the Huang–Rhys factor is a lower bound. The electron is taken from its band's edge, though by this method it first traps itself in this crystal, by 0.56 eV, which would lower the zero-phonon line by as much. In our tests in GaN, this method's emission peaks were 0.15 to 0.9 eV too low.", "At a charge of +2 at least one starting structure didn't settle, or rearranged the whole cell, and is left out. At a charge of 0 or above, the vacancy's holes can bond the anions around it in many ways. So further starting structures brought those anions together, or moved one towards the empty site. The most promising new structures, if any, were also relaxed in r²SCAN, and count where it finds them clearly lower. A still lower one isn't ruled out.", "These further numbers aren't settled. A state at a charge of +1 isn't counted, since this method can't put a further, loosely held hole on the same footing as the trapped first one. If it is counted, then by r²SCAN's own states, at +2, +1, 0 and −2, without the trapped one, the metastable (+2/+1) lies 1.12 eV above the valence-band top. A carrier in a wide orbital is counted from its band edge there, and moves with it from r²SCAN to HSE06. The energy of so spread a hole depends on the cell. At its one k-point, the perfect crystal's highest filled level lies 0.19 eV below the valence-band top.", "By this method a hole also traps itself in the perfect crystal, by 0.38 eV, so no more than the rest of its depth binds it to the defect.", "O₂ is taken as no richer than at 1000 K and 1 bar, and all else is at 0 K. With the Fermi level less than 2.90 eV below the conduction-band bottom its energy is below zero, so it would form until it had pushed the Fermi level back."]}, "run_times": {"this_property": ["Our DFT code, HSE06 single point with band energies (10 atoms, 4×4×4 k-mesh, bands at 3 k-points): 24 s on 16 vCPUs (AMD EPYC).", "Our DFT code, r²SCAN single point with band energies (10 atoms, 6×6×6 k-mesh, bands at 4 k-points): 11 s on 4 vCPUs (AMD EPYC).", "Our DFT code, r²SCAN DFPT Γ-point phonons, permittivity and Born charges with their ground state (10 atoms, 4×4×4 k-mesh, further k-points of its own for the field's response): 21 s on 16 vCPUs (Intel Xeon).", "pydefect, finite-size charge corrections, 38 runs: 2 to 4 s each on 4 vCPUs (AMD EPYC), summing to 1.7 min.", "Its runs, timed or not, include those on the perfect crystal, and any on an element, but not those behind its hull of competing phases."]}}